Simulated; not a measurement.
{"material": "amorphous Ga₀.₆Sr₀.₄O₁.₃ on 4H-SiC", "family": "amorphous insulators on GaN and silicon carbide", "design": {"channel": "4H-SiC", "host": "Ga", "guest": "Sr", "share": 0.4, "nitrogen": 0}, "what": "one periodic stack of amorphous Ga₀.₆Sr₀.₄O₁.₃ and 4H-SiC(0001), with two interfaces", "formula": "Ga28Sr19C120H24O73Si120", "method": "Quenched from the melt with the learned potential PET-MAD, and partly relaxed in r²SCAN with the channel's inner planes held. The barriers use this stack's line-up, HSE06 edges for the channel, and dielectric-dependent PBE0 edges for the vibrating glass. The channel is two mirrored halves, whose backs are capped with hydrogen and face each other across a gap.", "check_against_measurements": {"summary": "Barriers for holes were compared with 18 photoemission values from three groups, mostly of simple oxides on GaN. A change of insulator within one group's values was 0.63 eV off, against 1.03 eV for predicting no change, but among the metal oxides alone it was hardly better than predicting no change. Barriers for electrons failed the same check (1.6 eV off, no better than no change), and oxynitrides, the interface's own dipole and the other properties are unchecked.", "properties": {"barrier for holes": {"bar": "missed, with an error in a change of 0.63 eV, where 0.5 was allowed and predicting no change gives 1.03", "least_change_taken_as_resolved": "0.65 eV"}}, "failed": {"barrier for electrons": "an error in a change of 1.63 eV, against a bar of 0.50 and 1.60 for predicting no change"}}, "known_limit": "Against 12 measured cases on GaN and SiC, ten of this method's conduction edges were within about 0.8 eV, as often high as low. MgO's was about 3 eV too low, and that of an oxide of Al and Ti 1.5 eV too high. So a change in the barrier for electrons between insulators was no better than predicting none.", "caveats": ["By our own rule, a cell is partly crystallised if its cations' strongest Bragg peak is over half a perfect crystal's. Glassy ones have 0.15 to 0.4 of it, and some lie between.", "The hybrid's gaps of these glasses can miss those of real films by about 2 eV either way. Silica's is 9.9 eV against a measured 8.9 (Afanas'ev and Stesmans, 2000), and MgO's barriers on GaN are 2.3 eV for holes and 0.1 for electrons, against a measured 1.2 and 2.8 (Supardan and colleagues, 2019)."], "quench_ps": 13.8, "partly_crystallised": false, "strongest_bragg_peak_of_the_cations": 0.235, "barriers_ev": {"electrons": -0.675, "holes": 2.549}, "r2scan_gap_at_one_k_point_ev": 2.057, "largest_force_left_ev_angstrom": 0.347, "structure_from_learned_potential": {"lattice_angstrom": [[9.228, 5.328, 0.0], [-9.228, 5.328, 0.0], [0.0, 0.0, 47.755]], "sites_fractional": [["Si", 0.0019, 0.4996, 0.5744], ["Si", 0.1693, 0.8363, 0.5735], ["Si", 0.9995, 0.0018, 0.5743], ["Si", 0.1658, 0.3327, 0.5728], ["Si", 0.3395, 0.6682, 0.5744], ["Si", 0.336, 0.1693, 0.5737], ["Si", 0.501, 0.4979, 0.5731], ["Si", 0.6696, 0.8335, 0.5747], ["Si", 0.5039, 0.9996, 0.5752], ["Si", 0.6684, 0.331, 0.5732], ["Si", 0.8337, 0.6658, 0.5736], ["Si", 0.8298, 0.1658, 0.5741], ["C", 0.1706, 0.6686, 0.5618], ["C", 0.3363, 0.0007, 0.5615], ["C", 0.1671, 0.1663, 0.5605], ["C", 0.3344, 0.5005, 0.5605], ["C", 0.5025, 0.8337, 0.5612], ["C", 0.5018, 0.3332, 0.5603], ["C", 0.6679, 0.6661, 0.561], ["C", 0.8342, 0.0004, 0.5611], ["C", 0.6651, 0.1643, 0.56], ["C", 0.8357, 0.5003, 0.5606], ["C", 0.0011, 0.8345, 0.561], ["C", 0.999, 0.333, 0.5609], ["Si", 0.1675, 0.6671, 0.5215], ["Si", 0.3341, 0.0001, 0.5215], ["Si", 0.1664, 0.1664, 0.5211], ["Si", 0.3335, 0.5003, 0.521], ["Si", 0.5004, 0.8335, 0.5215], ["Si", 0.5002, 0.3332, 0.521], ["Si", 0.6669, 0.6666, 0.5213], ["Si", 0.8334, 0.0001, 0.5214], ["Si", 0.6661, 0.1658, 0.5211], ["Si", 0.8338, 0.4999, 0.5212], ["Si", 0.0001, 0.8337, 0.5212], ["Si", 0.9993, 0.3332, 0.5213], ["C", 0.1667, 0.5, 0.5081], ["C", 0.3333, 0.8333, 0.5081], ["C", 0.1667, 1.0, 0.5081], ["C", 0.3333, 0.3333, 0.5081], ["C", 0.5, 0.6667, 0.5081], ["C", 0.5, 0.1667, 0.5081], ["C", 0.6667, 0.5, 0.5081], ["C", 0.8333, 0.8333, 0.5081], ["C", 0.6667, 1.0, 0.5081], ["C", 0.8333, 0.3333, 0.5081], ["C", 0.0, 0.6667, 0.5081], ["C", 0.0, 0.1667, 0.5081], ["Si", 0.1667, 0.5, 0.4684], ["Si", 0.3333, 0.8333, 0.4684], ["Si", 0.1667, 1.0, 0.4684], ["Si", 0.3333, 0.3333, 0.4684], ["Si", 0.5, 0.6667, 0.4684], ["Si", 0.5, 0.1667, 0.4684], ["Si", 0.6667, 0.5, 0.4684], ["Si", 0.8333, 0.8333, 0.4684], ["Si", 0.6667, 1.0, 0.4684], ["Si", 0.8333, 0.3333, 0.4684], ["Si", 0.0, 0.6667, 0.4684], ["Si", 0.0, 0.1667, 0.4684], ["C", 0.1667, 0.6667, 0.4552], ["C", 0.3333, 0.0, 0.4552], ["C", 0.1667, 0.1667, 0.4552], ["C", 0.3333, 0.5, 0.4552], ["C", 0.5, 0.8333, 0.4552], ["C", 0.5, 0.3333, 0.4552], ["C", 0.6667, 0.6667, 0.4552], ["C", 0.8333, 0.0, 0.4552], ["C", 0.6667, 0.1667, 0.4552], ["C", 0.8333, 0.5, 0.4552], ["C", 0.0, 0.8333, 0.4552], ["C", 0.0, 0.3333, 0.4552], ["Si", 0.1667, 0.6667, 0.4157], ["Si", 0.3333, 0.0, 0.4157], ["Si", 0.1667, 0.1667, 0.4157], ["Si", 0.3333, 0.5, 0.4157], ["Si", 0.5, 0.8333, 0.4157], ["Si", 0.5, 0.3333, 0.4157], ["Si", 0.6667, 0.6667, 0.4157], ["Si", 0.8333, 0.0, 0.4157], ["Si", 0.6667, 0.1667, 0.4157], ["Si", 0.8333, 0.5, 0.4157], ["Si", 0.0, 0.8333, 0.4157], ["Si", 0.0, 0.3333, 0.4157], ["C", 1.0, 0.5, 0.4026], ["C", 0.1667, 0.8333, 0.4026], ["C", 0.0, 0.0, 0.4026], ["C", 0.1667, 0.3333, 0.4026], ["C", 0.3333, 0.6667, 0.4026], ["C", 0.3333, 0.1667, 0.4026], ["C", 0.5, 0.5, 0.4026], ["C", 0.6667, 0.8333, 0.4026], ["C", 0.5, 1.0, 0.4026], ["C", 0.6667, 0.3333, 0.4026], ["C", 0.8333, 0.6667, 0.4026], ["C", 0.8333, 0.1667, 0.4026], ["Si", 1.0, 0.5, 0.363], ["Si", 0.1667, 0.8333, 0.363], ["Si", 0.0, 0.0, 0.363], ["Si", 0.1667, 0.3333, 0.363], ["Si", 0.3333, 0.6667, 0.363], ["Si", 0.3333, 0.1667, 0.363], ["Si", 0.5, 0.5, 0.363], ["Si", 0.6667, 0.8333, 0.363], ["Si", 0.5, 1.0, 0.363], ["Si", 0.6667, 0.3333, 0.363], ["Si", 0.8333, 0.6667, 0.363], ["Si", 0.8333, 0.1667, 0.363], ["C", 0.1667, 0.6667, 0.3497], ["C", 0.3333, 0.0, 0.3497], ["C", 0.1667, 0.1667, 0.3497], ["C", 0.3333, 0.5, 0.3497], ["C", 0.5, 0.8333, 0.3497], ["C", 0.5, 0.3333, 0.3497], ["C", 0.6667, 0.6667, 0.3497], ["C", 0.8333, 0.0, 0.3497], ["C", 0.6667, 0.1667, 0.3497], ["C", 0.8333, 0.5, 0.3497], ["C", 0.0, 0.8333, 0.3497], ["C", 0.0, 0.3333, 0.3497], ["H", 0.1667, 0.6667, 0.3273], ["H", 0.3333, 0.0, 0.3273], ["H", 0.1667, 0.1667, 0.3273], ["H", 0.3333, 0.5, 0.3273], ["H", 0.5, 0.8333, 0.3273], ["H", 0.5, 0.3333, 0.3273], ["H", 0.6667, 0.6667, 0.3273], ["H", 0.8333, 0.0, 0.3273], ["H", 0.6667, 0.1667, 0.3273], ["H", 0.8333, 0.5, 0.3273], ["H", 0.0, 0.8333, 0.3273], ["H", 0.0, 0.3333, 0.3273], ["Si", 0.0032, 0.5103, 0.0005], ["Si", 0.1703, 0.8429, 0.9996], ["Si", 0.0017, 0.0078, 0.9995], ["Si", 0.169, 0.3404, 0.0002], ["Si", 0.3334, 0.6714, 0.9989], ["Si", 0.3343, 0.1735, 0.9997], ["Si", 0.5003, 0.5043, 0.0002], ["Si", 0.6635, 0.8376, 0.9993], ["Si", 0.4957, 0.0044, 0.999], ["Si", 0.6661, 0.3389, 0.0013], ["Si", 0.8346, 0.6777, 0.9989], ["Si", 0.8353, 0.1751, 0.0002], ["C", 0.1692, 0.6744, 0.0128], ["C", 0.3339, 0.0071, 0.0136], ["C", 0.1669, 0.1727, 0.0129], ["C", 0.334, 0.5054, 0.0132], ["C", 0.4987, 0.8383, 0.0124], ["C", 0.5002, 0.3383, 0.0135], ["C", 0.6668, 0.6723, 0.0128], ["C", 0.833, 0.0056, 0.0123], ["C", 0.6667, 0.1701, 0.0127], ["C", 0.8344, 0.5084, 0.0129], ["C", 0.0018, 0.8408, 0.0126], ["C", 0.0017, 0.3403, 0.0131], ["Si", 0.1674, 0.6681, 0.0525], ["Si", 0.3334, 0.0011, 0.0527], ["Si", 0.1666, 0.1674, 0.0526], ["Si", 0.3334, 0.501, 0.0527], ["Si", 0.4996, 0.834, 0.0522], ["Si", 0.4998, 0.334, 0.0529], ["Si", 0.6668, 0.6676, 0.0524], ["Si", 0.8331, 0.0009, 0.0524], ["Si", 0.6665, 0.1666, 0.0526], ["Si", 0.8336, 0.502, 0.0526], ["Si", 0.0003, 0.8347, 0.0524], ["Si", 0.0003, 0.3344, 0.0528], ["C", 0.1667, 0.5, 0.0658], ["C", 0.3333, 0.8333, 0.0658], ["C", 0.1667, 1.0, 0.0658], ["C", 0.3333, 0.3333, 0.0658], ["C", 0.5, 0.6667, 0.0658], ["C", 0.5, 0.1667, 0.0658], ["C", 0.6667, 0.5, 0.0658], ["C", 0.8333, 0.8333, 0.0658], ["C", 0.6667, 1.0, 0.0658], ["C", 0.8333, 0.3333, 0.0658], ["C", 0.0, 0.6667, 0.0658], ["C", 0.0, 0.1667, 0.0658], ["Si", 0.1667, 0.5, 0.1054], ["Si", 0.3333, 0.8333, 0.1054], ["Si", 0.1667, 1.0, 0.1054], ["Si", 0.3333, 0.3333, 0.1054], ["Si", 0.5, 0.6667, 0.1054], ["Si", 0.5, 0.1667, 0.1054], ["Si", 0.6667, 0.5, 0.1054], ["Si", 0.8333, 0.8333, 0.1054], ["Si", 0.6667, 1.0, 0.1054], ["Si", 0.8333, 0.3333, 0.1054], ["Si", 0.0, 0.6667, 0.1054], ["Si", 0.0, 0.1667, 0.1054], ["C", 0.1667, 0.6667, 0.1187], ["C", 0.3333, 0.0, 0.1187], ["C", 0.1667, 0.1667, 0.1187], ["C", 0.3333, 0.5, 0.1187], ["C", 0.5, 0.8333, 0.1187], ["C", 0.5, 0.3333, 0.1187], ["C", 0.6667, 0.6667, 0.1187], ["C", 0.8333, 0.0, 0.1187], ["C", 0.6667, 0.1667, 0.1187], ["C", 0.8333, 0.5, 0.1187], ["C", 0.0, 0.8333, 0.1187], ["C", 0.0, 0.3333, 0.1187], ["Si", 0.1667, 0.6667, 0.1582], ["Si", 0.3333, 0.0, 0.1582], ["Si", 0.1667, 0.1667, 0.1582], ["Si", 0.3333, 0.5, 0.1582], ["Si", 0.5, 0.8333, 0.1582], ["Si", 0.5, 0.3333, 0.1582], ["Si", 0.6667, 0.6667, 0.1582], ["Si", 0.8333, 0.0, 0.1582], ["Si", 0.6667, 0.1667, 0.1582], ["Si", 0.8333, 0.5, 0.1582], ["Si", 0.0, 0.8333, 0.1582], ["Si", 0.0, 0.3333, 0.1582], ["C", 1.0, 0.5, 0.1712], ["C", 0.1667, 0.8333, 0.1712], ["C", 0.0, 0.0, 0.1712], ["C", 0.1667, 0.3333, 0.1712], ["C", 0.3333, 0.6667, 0.1712], ["C", 0.3333, 0.1667, 0.1712], ["C", 0.5, 0.5, 0.1712], ["C", 0.6667, 0.8333, 0.1712], ["C", 0.5, 1.0, 0.1712], ["C", 0.6667, 0.3333, 0.1712], ["C", 0.8333, 0.6667, 0.1712], ["C", 0.8333, 0.1667, 0.1712], ["Si", 1.0, 0.5, 0.2109], ["Si", 0.1667, 0.8333, 0.2109], ["Si", 0.0, 0.0, 0.2109], ["Si", 0.1667, 0.3333, 0.2109], ["Si", 0.3333, 0.6667, 0.2109], ["Si", 0.3333, 0.1667, 0.2109], ["Si", 0.5, 0.5, 0.2109], ["Si", 0.6667, 0.8333, 0.2109], ["Si", 0.5, 1.0, 0.2109], ["Si", 0.6667, 0.3333, 0.2109], ["Si", 0.8333, 0.6667, 0.2109], ["Si", 0.8333, 0.1667, 0.2109], ["C", 0.1667, 0.6667, 0.2241], ["C", 0.3333, 0.0, 0.2241], ["C", 0.1667, 0.1667, 0.2241], ["C", 0.3333, 0.5, 0.2241], ["C", 0.5, 0.8333, 0.2241], ["C", 0.5, 0.3333, 0.2241], ["C", 0.6667, 0.6667, 0.2241], ["C", 0.8333, 0.0, 0.2241], ["C", 0.6667, 0.1667, 0.2241], ["C", 0.8333, 0.5, 0.2241], ["C", 0.0, 0.8333, 0.2241], ["C", 0.0, 0.3333, 0.2241], ["H", 0.1667, 0.6667, 0.2465], ["H", 0.3333, 0.0, 0.2465], ["H", 0.1667, 0.1667, 0.2465], ["H", 0.3333, 0.5, 0.2465], ["H", 0.5, 0.8333, 0.2465], ["H", 0.5, 0.3333, 0.2465], ["H", 0.6667, 0.6667, 0.2465], ["H", 0.8333, 0.0, 0.2465], ["H", 0.6667, 0.1667, 0.2465], ["H", 0.8333, 0.5, 0.2465], ["H", 0.0, 0.8333, 0.2465], ["H", 0.0, 0.3333, 0.2465], ["O", 0.1594, 0.8409, 0.6094], ["Sr", 0.9845, 0.2068, 0.6441], ["O", 0.6756, 0.4682, 0.7544], ["O", 0.6634, 0.9862, 0.6558], ["O", 0.8503, 0.1991, 0.9645], ["O", 0.2112, 0.5646, 0.703], ["Ga", 0.2649, 0.5202, 0.7368], ["O", 0.8237, 0.4223, 0.9167], ["O", 0.1995, 0.8743, 0.7297], ["O", 0.8392, 0.7007, 0.9646], ["Ga", 0.6026, 0.6708, 0.8907], ["O", 0.4635, 0.1304, 0.9167], ["Ga", 0.1131, 0.2752, 0.789], ["O", 0.5989, 0.6831, 0.7659], ["O", 0.2953, 0.1721, 0.8666], ["Ga", 0.1732, 0.0202, 0.6245], ["Ga", 0.5434, 0.9246, 0.6865], ["O", 0.5154, 0.9952, 0.6098], ["Ga", 0.8158, 0.8515, 0.9442], ["Ga", 0.9368, 0.9346, 0.8064], ["Ga", 0.3602, 0.9613, 0.7981], ["O", 0.2764, 0.4231, 0.6596], ["O", 0.0437, 0.95, 0.8385], ["O", 0.3583, 0.6653, 0.6097], ["O", 0.2579, 0.3214, 0.8169], ["O", 0.6685, 0.3231, 0.6069], ["O", 0.1693, 0.3404, 0.607], ["O", 0.6314, 0.8897, 0.7169], ["O", 0.9611, 0.5783, 0.7368], ["Ga", 0.7854, 0.5625, 0.7237], ["Sr", 0.9228, 0.3457, 0.8806], ["O", 0.179, 0.8543, 0.9655], ["O", 0.4911, 0.4879, 0.6075], ["O", 0.5919, 0.8288, 0.8758], ["Sr", 0.4194, 0.3178, 0.7736], ["O", 0.7769, 0.2387, 0.715], ["Sr", 0.574, 0.3997, 0.9268], ["Ga", 0.2107, 0.1279, 0.8287], ["Ga", 0.8697, 0.1627, 0.8288], ["O", 0.3891, 0.7798, 0.6659], ["O", 0.8441, 0.0193, 0.9234], ["O", 0.8067, 0.2853, 0.6578], ["Ga", 0.3343, 0.4864, 0.6238], ["O", 0.479, 0.0027, 0.9651], ["Sr", 0.0592, 0.0344, 0.737], ["O", 0.0902, 0.2822, 0.911], ["O", 0.6462, 0.4686, 0.8105], ["O", 0.4823, 0.0451, 0.7013], ["Ga", 0.3216, 0.0234, 0.9456], ["Ga", 0.8164, 0.0877, 0.7176], ["O", 0.3691, 0.1259, 0.812], ["Ga", 0.3843, 0.0388, 0.7343], ["Sr", 0.6603, 0.4806, 0.6419], ["Ga", 0.3278, 0.0416, 0.888], ["O", 0.9966, 0.5486, 0.8509], ["O", 0.8567, 0.0911, 0.7543], ["Ga", 0.6605, 0.2461, 0.686], ["Ga", 0.3424, 0.512, 0.9478], ["O", 0.2052, 0.3457, 0.7547], ["O", 0.4829, 0.0465, 0.7663], ["Ga", 0.376, 0.5991, 0.6801], ["Sr", 0.8536, 0.6518, 0.8432], ["O", 0.1771, 0.9468, 0.9131], ["Ga", 0.6616, 0.1712, 0.63], ["Sr", 0.5827, 0.9514, 0.925], ["Sr", 0.2753, 0.3848, 0.8734], ["Sr", 0.9999, 0.0257, 0.8858], ["Ga", 0.1349, 0.7214, 0.7543], ["O", 0.3316, 0.1755, 0.7297], ["O", 0.332, 0.6611, 0.9646], ["O", 0.6727, 0.8312, 0.6085], ["Sr", 0.3545, 0.2531, 0.6817], ["O", 0.7016, 0.1435, 0.8466], ["O", 0.4519, 0.8715, 0.8165], ["O", 0.423, 0.551, 0.9125], ["O", 0.335, 0.1764, 0.9657], ["Sr", 0.9698, 0.4731, 0.6883], ["O", 0.0116, 0.5136, 0.6087], ["Ga", 0.7017, 0.6029, 0.7826], ["O", 0.3996, 0.9485, 0.8685], ["O", 0.7947, 0.9782, 0.8145], ["Sr", 0.8119, 0.3231, 0.7636], ["O", 0.1721, 0.3446, 0.9651], ["O", 0.4419, 0.5622, 0.7157], ["O", 0.5517, 0.6707, 0.6579], ["O", 0.1558, 0.0266, 0.6616], ["O", 0.8176, 0.1666, 0.6077], ["O", 0.9677, 0.3097, 0.8006], ["O", 0.7815, 0.7423, 0.9105], ["O", 0.8393, 0.6636, 0.6082], ["Sr", 0.0084, 0.6959, 0.9299], ["Sr", 0.1816, 0.6199, 0.8169], ["Ga", 0.8362, 0.3597, 0.9507], ["Ga", 0.0001, 0.6637, 0.6239], ["O", 0.6712, 0.3394, 0.9672], ["O", 0.5916, 0.5125, 0.8727], ["O", 0.9403, 0.0761, 0.6931], ["O", 0.7044, 0.4409, 0.6935], ["O", 0.9992, 0.5137, 0.9661], ["Ga", 0.6195, 0.7112, 0.7276], ["Ga", 0.5485, 0.9421, 0.8512], ["Ga", 0.0029, 0.1799, 0.9427], ["O", 0.1761, 0.8124, 0.7896], ["O", 0.6616, 0.839, 0.9649], ["O", 0.0121, 0.2118, 0.8545], ["O", 0.9944, 0.016, 0.9647], ["O", 0.0056, 0.0073, 0.6091], ["O", 0.9759, 0.6749, 0.6608], ["Ga", 0.5327, 0.8177, 0.6333], ["O", 0.4904, 0.4974, 0.966], ["O", 0.2351, 0.6256, 0.7634], ["Sr", 0.8308, 0.8493, 0.6646], ["O", 0.0895, 0.087, 0.7876], ["Sr", 0.622, 0.9144, 0.7767], ["Sr", 0.5578, 0.2918, 0.8455], ["Sr", 0.2124, 0.8477, 0.6795], ["O", 0.5335, 0.2122, 0.6564], ["O", 0.3303, 0.1658, 0.6078], ["O", 0.7929, 0.7351, 0.7145], ["O", 0.8746, 0.7527, 0.7937]]}, "structure_after_r2scan": {"lattice_angstrom": [[9.228, 5.328, 0.0], [-9.228, 5.328, 0.0], [0.0, 0.0, 47.755]], "sites_fractional": [["Si", 0.9996, 0.4959, 0.5741], ["Si", 0.1678, 0.8324, 0.5729], ["Si", 0.9975, 0.9977, 0.5732], ["Si", 0.1611, 0.3268, 0.5729], ["Si", 0.3349, 0.6623, 0.5755], ["Si", 0.3349, 0.1676, 0.5732], ["Si", 0.5002, 0.4969, 0.5729], ["Si", 0.666, 0.8303, 0.5747], ["Si", 0.5009, 0.9989, 0.5755], ["Si", 0.6672, 0.3303, 0.5729], ["Si", 0.8325, 0.6628, 0.5748], ["Si", 0.827, 0.1624, 0.5732], ["C", 0.1685, 0.6649, 0.5618], ["C", 0.3341, 0.9986, 0.5612], ["C", 0.1654, 0.1635, 0.5601], ["C", 0.3312, 0.496, 0.5608], ["C", 0.499, 0.8308, 0.5621], ["C", 0.501, 0.3321, 0.5602], ["C", 0.6674, 0.6648, 0.5613], ["C", 0.8314, 0.9969, 0.5608], ["C", 0.663, 0.163, 0.5599], ["C", 0.8341, 0.4985, 0.5608], ["C", 0.999, 0.8304, 0.561], ["C", 0.9968, 0.3296, 0.5607], ["Si", 0.1675, 0.6665, 0.5215], ["Si", 0.3338, 0.9997, 0.5213], ["Si", 0.1663, 0.1661, 0.5209], ["Si", 0.3328, 0.4995, 0.5212], ["Si", 0.4997, 0.833, 0.5219], ["Si", 0.5, 0.333, 0.5209], ["Si", 0.6672, 0.6664, 0.5214], ["Si", 0.8329, 0.9994, 0.5213], ["Si", 0.6656, 0.1657, 0.521], ["Si", 0.8335, 0.4999, 0.5213], ["Si", 0.9994, 0.8325, 0.5212], ["Si", 0.9991, 0.3328, 0.5212], ["C", 0.1667, 0.5, 0.5081], ["C", 0.3333, 0.8333, 0.5081], ["C", 0.1667, 1.0, 0.5081], ["C", 0.3333, 0.3333, 0.5081], ["C", 0.5, 0.6667, 0.5081], ["C", 0.5, 0.1667, 0.5081], ["C", 0.6667, 0.5, 0.5081], ["C", 0.8333, 0.8333, 0.5081], ["C", 0.6667, 1.0, 0.5081], ["C", 0.8333, 0.3333, 0.5081], ["C", 0.0, 0.6667, 0.5081], ["C", 0.0, 0.1667, 0.5081], ["Si", 0.1667, 0.5, 0.4684], ["Si", 0.3333, 0.8333, 0.4684], ["Si", 0.1667, 1.0, 0.4684], ["Si", 0.3333, 0.3333, 0.4684], ["Si", 0.5, 0.6667, 0.4684], ["Si", 0.5, 0.1667, 0.4684], ["Si", 0.6667, 0.5, 0.4684], ["Si", 0.8333, 0.8333, 0.4684], ["Si", 0.6667, 1.0, 0.4684], ["Si", 0.8333, 0.3333, 0.4684], ["Si", 0.0, 0.6667, 0.4684], ["Si", 0.0, 0.1667, 0.4684], ["C", 0.1667, 0.6667, 0.4552], ["C", 0.3333, 0.0, 0.4552], ["C", 0.1667, 0.1667, 0.4552], ["C", 0.3333, 0.5, 0.4552], ["C", 0.5, 0.8333, 0.4552], ["C", 0.5, 0.3333, 0.4552], ["C", 0.6667, 0.6667, 0.4552], ["C", 0.8333, 0.0, 0.4552], ["C", 0.6667, 0.1667, 0.4552], ["C", 0.8333, 0.5, 0.4552], ["C", 0.0, 0.8333, 0.4552], ["C", 0.0, 0.3333, 0.4552], ["Si", 0.1667, 0.6667, 0.4157], ["Si", 0.3333, 0.0, 0.4157], ["Si", 0.1667, 0.1667, 0.4157], ["Si", 0.3333, 0.5, 0.4157], ["Si", 0.5, 0.8333, 0.4157], ["Si", 0.5, 0.3333, 0.4157], ["Si", 0.6667, 0.6667, 0.4157], ["Si", 0.8333, 0.0, 0.4157], ["Si", 0.6667, 0.1667, 0.4157], ["Si", 0.8333, 0.5, 0.4157], ["Si", 0.0, 0.8333, 0.4157], ["Si", 0.0, 0.3333, 0.4157], ["C", 1.0, 0.5, 0.4026], ["C", 0.1667, 0.8333, 0.4026], ["C", 0.0, 0.0, 0.4026], ["C", 0.1667, 0.3333, 0.4026], ["C", 0.3333, 0.6667, 0.4026], ["C", 0.3333, 0.1667, 0.4026], ["C", 0.5, 0.5, 0.4026], ["C", 0.6667, 0.8333, 0.4026], ["C", 0.5, 1.0, 0.4026], ["C", 0.6667, 0.3333, 0.4026], ["C", 0.8333, 0.6667, 0.4026], ["C", 0.8333, 0.1667, 0.4026], ["Si", 1.0, 0.5, 0.363], ["Si", 0.1667, 0.8333, 0.363], ["Si", 0.0, 0.0, 0.363], ["Si", 0.1667, 0.3333, 0.363], ["Si", 0.3333, 0.6667, 0.363], ["Si", 0.3333, 0.1667, 0.363], ["Si", 0.5, 0.5, 0.363], ["Si", 0.6667, 0.8333, 0.363], ["Si", 0.5, 1.0, 0.363], ["Si", 0.6667, 0.3333, 0.363], ["Si", 0.8333, 0.6667, 0.363], ["Si", 0.8333, 0.1667, 0.363], ["C", 0.1667, 0.6667, 0.3497], ["C", 0.3333, 0.0, 0.3497], ["C", 0.1667, 0.1667, 0.3497], ["C", 0.3333, 0.5, 0.3497], ["C", 0.5, 0.8333, 0.3497], ["C", 0.5, 0.3333, 0.3497], ["C", 0.6667, 0.6667, 0.3497], ["C", 0.8333, 0.0, 0.3497], ["C", 0.6667, 0.1667, 0.3497], ["C", 0.8333, 0.5, 0.3497], ["C", 0.0, 0.8333, 0.3497], ["C", 0.0, 0.3333, 0.3497], ["H", 0.1667, 0.6667, 0.3273], ["H", 0.3333, 0.0, 0.3273], ["H", 0.1667, 0.1667, 0.3273], ["H", 0.3333, 0.5, 0.3273], ["H", 0.5, 0.8333, 0.3273], ["H", 0.5, 0.3333, 0.3273], ["H", 0.6667, 0.6667, 0.3273], ["H", 0.8333, 0.0, 0.3273], ["H", 0.6667, 0.1667, 0.3273], ["H", 0.8333, 0.5, 0.3273], ["H", 0.0, 0.8333, 0.3273], ["H", 0.0, 0.3333, 0.3273], ["Si", 0.0012, 0.5051, 0.0006], ["Si", 0.1685, 0.8377, 0.0002], ["Si", 0.0009, 0.0031, 0.9999], ["Si", 0.1675, 0.3365, 0.0004], ["Si", 0.3325, 0.6674, 0.9988], ["Si", 0.3333, 0.1694, 0.9998], ["Si", 0.4994, 0.5004, 0.0003], ["Si", 0.6628, 0.8337, 0.9993], ["Si", 0.4956, 0.9999, 0.9994], ["Si", 0.6659, 0.3352, 0.0014], ["Si", 0.8334, 0.6734, 0.9993], ["Si", 0.835, 0.1704, 0.0004], ["C", 0.168, 0.6699, 0.0127], ["C", 0.3332, 0.0033, 0.0136], ["C", 0.1663, 0.1693, 0.0129], ["C", 0.3332, 0.502, 0.0132], ["C", 0.4981, 0.8344, 0.0124], ["C", 0.4996, 0.3348, 0.0134], ["C", 0.6656, 0.6687, 0.0128], ["C", 0.8324, 0.0017, 0.0124], ["C", 0.6663, 0.1666, 0.0127], ["C", 0.8336, 0.5049, 0.013], ["C", 0.0008, 0.8369, 0.0129], ["C", 0.0007, 0.3366, 0.0132], ["Si", 0.1672, 0.6673, 0.0525], ["Si", 0.3333, 0.0005, 0.0527], ["Si", 0.1665, 0.1668, 0.0526], ["Si", 0.3332, 0.5004, 0.0526], ["Si", 0.4994, 0.8332, 0.0522], ["Si", 0.4997, 0.3334, 0.0528], ["Si", 0.6664, 0.6669, 0.0524], ["Si", 0.8329, 0.0002, 0.0524], ["Si", 0.6664, 0.1659, 0.0526], ["Si", 0.8334, 0.5015, 0.0526], ["Si", 0.0002, 0.834, 0.0525], ["Si", 0.0002, 0.3338, 0.0528], ["C", 0.1667, 0.5, 0.0658], ["C", 0.3333, 0.8333, 0.0658], ["C", 0.1667, 1.0, 0.0658], ["C", 0.3333, 0.3333, 0.0658], ["C", 0.5, 0.6667, 0.0658], ["C", 0.5, 0.1667, 0.0658], ["C", 0.6667, 0.5, 0.0658], ["C", 0.8333, 0.8333, 0.0658], ["C", 0.6667, 1.0, 0.0658], ["C", 0.8333, 0.3333, 0.0658], ["C", 0.0, 0.6667, 0.0658], ["C", 0.0, 0.1667, 0.0658], ["Si", 0.1667, 0.5, 0.1054], ["Si", 0.3333, 0.8333, 0.1054], ["Si", 0.1667, 1.0, 0.1054], ["Si", 0.3333, 0.3333, 0.1054], ["Si", 0.5, 0.6667, 0.1054], ["Si", 0.5, 0.1667, 0.1054], ["Si", 0.6667, 0.5, 0.1054], ["Si", 0.8333, 0.8333, 0.1054], ["Si", 0.6667, 1.0, 0.1054], ["Si", 0.8333, 0.3333, 0.1054], ["Si", 0.0, 0.6667, 0.1054], ["Si", 0.0, 0.1667, 0.1054], ["C", 0.1667, 0.6667, 0.1187], ["C", 0.3333, 0.0, 0.1187], ["C", 0.1667, 0.1667, 0.1187], ["C", 0.3333, 0.5, 0.1187], ["C", 0.5, 0.8333, 0.1187], ["C", 0.5, 0.3333, 0.1187], ["C", 0.6667, 0.6667, 0.1187], ["C", 0.8333, 0.0, 0.1187], ["C", 0.6667, 0.1667, 0.1187], ["C", 0.8333, 0.5, 0.1187], ["C", 0.0, 0.8333, 0.1187], ["C", 0.0, 0.3333, 0.1187], ["Si", 0.1667, 0.6667, 0.1582], ["Si", 0.3333, 0.0, 0.1582], ["Si", 0.1667, 0.1667, 0.1582], ["Si", 0.3333, 0.5, 0.1582], ["Si", 0.5, 0.8333, 0.1582], ["Si", 0.5, 0.3333, 0.1582], ["Si", 0.6667, 0.6667, 0.1582], ["Si", 0.8333, 0.0, 0.1582], ["Si", 0.6667, 0.1667, 0.1582], ["Si", 0.8333, 0.5, 0.1582], ["Si", 0.0, 0.8333, 0.1582], ["Si", 0.0, 0.3333, 0.1582], ["C", 1.0, 0.5, 0.1712], ["C", 0.1667, 0.8333, 0.1712], ["C", 0.0, 0.0, 0.1712], ["C", 0.1667, 0.3333, 0.1712], ["C", 0.3333, 0.6667, 0.1712], ["C", 0.3333, 0.1667, 0.1712], ["C", 0.5, 0.5, 0.1712], ["C", 0.6667, 0.8333, 0.1712], ["C", 0.5, 1.0, 0.1712], ["C", 0.6667, 0.3333, 0.1712], ["C", 0.8333, 0.6667, 0.1712], ["C", 0.8333, 0.1667, 0.1712], ["Si", 1.0, 0.5, 0.2109], ["Si", 0.1667, 0.8333, 0.2109], ["Si", 0.0, 0.0, 0.2109], ["Si", 0.1667, 0.3333, 0.2109], ["Si", 0.3333, 0.6667, 0.2109], ["Si", 0.3333, 0.1667, 0.2109], ["Si", 0.5, 0.5, 0.2109], ["Si", 0.6667, 0.8333, 0.2109], ["Si", 0.5, 1.0, 0.2109], ["Si", 0.6667, 0.3333, 0.2109], ["Si", 0.8333, 0.6667, 0.2109], ["Si", 0.8333, 0.1667, 0.2109], ["C", 0.1667, 0.6667, 0.2241], ["C", 0.3333, 0.0, 0.2241], ["C", 0.1667, 0.1667, 0.2241], ["C", 0.3333, 0.5, 0.2241], ["C", 0.5, 0.8333, 0.2241], ["C", 0.5, 0.3333, 0.2241], ["C", 0.6667, 0.6667, 0.2241], ["C", 0.8333, 0.0, 0.2241], ["C", 0.6667, 0.1667, 0.2241], ["C", 0.8333, 0.5, 0.2241], ["C", 0.0, 0.8333, 0.2241], ["C", 0.0, 0.3333, 0.2241], ["H", 0.1667, 0.6667, 0.2465], ["H", 0.3333, 0.0, 0.2465], ["H", 0.1667, 0.1667, 0.2465], ["H", 0.3333, 0.5, 0.2465], ["H", 0.5, 0.8333, 0.2465], ["H", 0.5, 0.3333, 0.2465], ["H", 0.6667, 0.6667, 0.2465], ["H", 0.8333, 0.0, 0.2465], ["H", 0.6667, 0.1667, 0.2465], ["H", 0.8333, 0.5, 0.2465], ["H", 0.0, 0.8333, 0.2465], ["H", 0.0, 0.3333, 0.2465], ["O", 0.161, 0.8364, 0.6088], ["Sr", 0.9538, 0.1493, 0.6419], ["O", 0.7107, 0.4285, 0.7589], ["O", 0.7313, 0.9436, 0.6643], ["O", 0.8511, 0.1901, 0.9646], ["O", 0.2298, 0.4907, 0.7028], ["Ga", 0.2921, 0.4803, 0.7382], ["O", 0.8209, 0.3982, 0.9157], ["O", 0.2467, 0.83, 0.72], ["O", 0.8382, 0.6946, 0.965], ["Ga", 0.5996, 0.6488, 0.8926], ["O", 0.4584, 0.1179, 0.9182], ["Ga", 0.1246, 0.2371, 0.7903], ["O", 0.6204, 0.6354, 0.7696], ["O", 0.3065, 0.1468, 0.8665], ["Ga", 0.1726, 0.016, 0.6221], ["Ga", 0.5968, 0.895, 0.6925], ["O", 0.5072, 0.0063, 0.61], ["Ga", 0.8144, 0.843, 0.9447], ["Ga", 0.9444, 0.8936, 0.8112], ["Ga", 0.3737, 0.9304, 0.7954], ["O", 0.3315, 0.4106, 0.6577], ["O", 0.0581, 0.9169, 0.8423], ["O", 0.342, 0.6467, 0.6104], ["O", 0.2709, 0.2846, 0.8177], ["O", 0.6684, 0.3263, 0.6069], ["O", 0.157, 0.3233, 0.6076], ["O", 0.669, 0.8513, 0.7234], ["O", 0.9976, 0.5387, 0.737], ["Ga", 0.8184, 0.5207, 0.7278], ["Sr", 0.9322, 0.3163, 0.8825], ["O", 0.1754, 0.8456, 0.966], ["O", 0.494, 0.4925, 0.6073], ["O", 0.5953, 0.8012, 0.875], ["Sr", 0.4386, 0.2857, 0.7758], ["O", 0.8241, 0.2038, 0.7125], ["Sr", 0.5594, 0.3766, 0.9284], ["Ga", 0.2218, 0.0925, 0.8295], ["Ga", 0.8796, 0.1298, 0.829], ["O", 0.4442, 0.7509, 0.6702], ["O", 0.8458, 0.0113, 0.923], ["O", 0.8056, 0.255, 0.6562], ["Ga", 0.3241, 0.4703, 0.622], ["O", 0.4788, 0.9938, 0.9653], ["Sr", 0.078, 0.9446, 0.7454], ["O", 0.103, 0.2622, 0.9111], ["O", 0.6495, 0.4302, 0.8151], ["O", 0.5344, 0.0213, 0.7023], ["Ga", 0.3214, 0.0112, 0.9472], ["Ga", 0.8694, 0.063, 0.7225], ["O", 0.3786, 0.0868, 0.8122], ["Ga", 0.4119, 0.9996, 0.7324], ["Sr", 0.6192, 0.4392, 0.6444], ["Ga", 0.3308, 0.0179, 0.8892], ["O", 0.9904, 0.5151, 0.8521], ["O", 0.871, 0.0596, 0.76], ["Ga", 0.68, 0.2146, 0.6867], ["Ga", 0.3396, 0.5038, 0.9483], ["O", 0.2277, 0.3106, 0.7573], ["O", 0.5088, 0.012, 0.7655], ["Ga", 0.4122, 0.564, 0.683], ["Sr", 0.836, 0.6108, 0.851], ["O", 0.1766, 0.9211, 0.9127], ["Ga", 0.658, 0.1724, 0.6277], ["Sr", 0.5804, 0.942, 0.9246], ["Sr", 0.2885, 0.3624, 0.8721], ["Sr", 0.0067, 0.0027, 0.8878], ["Ga", 0.1802, 0.6897, 0.7474], ["O", 0.3425, 0.1238, 0.7335], ["O", 0.3307, 0.6552, 0.9644], ["O", 0.6769, 0.8314, 0.6087], ["Sr", 0.2914, 0.2069, 0.6897], ["O", 0.7086, 0.1106, 0.8441], ["O", 0.4447, 0.8346, 0.8177], ["O", 0.4181, 0.5385, 0.9127], ["O", 0.3335, 0.1689, 0.9656], ["Sr", 0.0016, 0.4589, 0.6852], ["O", 0.007, 0.5038, 0.6084], ["Ga", 0.725, 0.5599, 0.787], ["O", 0.4441, 0.9548, 0.874], ["O", 0.8022, 0.9382, 0.8173], ["Sr", 0.8198, 0.2631, 0.7629], ["O", 0.1694, 0.3385, 0.9653], ["O", 0.4742, 0.526, 0.7185], ["O", 0.6135, 0.6449, 0.6654], ["O", 0.1586, 0.004, 0.6593], ["O", 0.8098, 0.1568, 0.6067], ["O", 0.9854, 0.2828, 0.8016], ["O", 0.7835, 0.7316, 0.9108], ["O", 0.8401, 0.6579, 0.6099], ["Sr", 0.0026, 0.6797, 0.9314], ["Sr", 0.1456, 0.5862, 0.8138], ["Ga", 0.8331, 0.347, 0.9508], ["Ga", 0.0016, 0.6555, 0.6239], ["O", 0.6722, 0.3342, 0.9673], ["O", 0.5864, 0.4852, 0.876], ["O", 0.0037, 0.0411, 0.7035], ["O", 0.7417, 0.4111, 0.6964], ["O", 0.9947, 0.5037, 0.9661], ["Ga", 0.6513, 0.6703, 0.7318], ["Ga", 0.5542, 0.9124, 0.8509], ["Ga", 0.0064, 0.1693, 0.9432], ["O", 0.1945, 0.7983, 0.78], ["O", 0.6609, 0.8335, 0.9648], ["O", 0.0193, 0.1828, 0.8551], ["O", 0.9942, 0.0076, 0.9649], ["O", 0.0048, 0.0012, 0.6079], ["O", 0.0298, 0.6773, 0.6611], ["Ga", 0.602, 0.7802, 0.6425], ["O", 0.4882, 0.491, 0.9661], ["O", 0.2883, 0.6133, 0.7616], ["Sr", 0.8987, 0.8165, 0.6748], ["O", 0.096, 0.0461, 0.7918], ["Sr", 0.6266, 0.8629, 0.7792], ["Sr", 0.5642, 0.2455, 0.8485], ["Sr", 0.3007, 0.8774, 0.6638], ["O", 0.5318, 0.1778, 0.6596], ["O", 0.3314, 0.1672, 0.6074], ["O", 0.8333, 0.7003, 0.7226], ["O", 0.8928, 0.7111, 0.8]]}, "definitions": "The barrier for holes is the channel's valence edge less the insulator's, and that for electrons is the insulator's conduction edge less the channel's. By our own rule, the glass's valence edge passes over one filled level for every 20 anions, which in oxides usually puts it 0.2 to 0.7 eV under the highest, and with nitrogen can put it further. Its conduction edge passes over up to as many empty levels that are spread over fewer than ten atoms.", "run_times": ["r²SCAN and HSE06 on the channel's crystal (8 atoms): 8 s on 16 vCPUs (Intel Xeon).", "melt, quench and vibrations of the glass with PET-MAD, 6 runs (115 atoms): 1,985 to 2,246 s each on 4 vCPUs (AMD EPYC).", "r²SCAN relaxation of the glass in the DFT code, 6 runs (115 atoms): 296 to 980 s each on 16 vCPUs (AMD EPYC, Intel Xeon).", "levels of the glass in the DFT code, once with HSE06 and twice with dielectric-dependent PBE0, 6 runs (115 atoms): 406 to 691 s each on 16 vCPUs (AMD EPYC, Intel Xeon).", "melt and quench of the insulator on the channel with PET-MAD, 10 runs (288 atoms): 1,038 to 6,557 s each on 16 vCPUs (AMD EPYC).", "r²SCAN relaxation of the stack in the DFT code, 10 runs (384 atoms): 240 to 430 s each on 16 vCPUs (AMD EPYC)."]}